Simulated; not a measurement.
{"formula": "RbLi2AcSb2", "space_group": "P-3m1", "property": "spin–orbit splittings at the band edges", "method": {"name": "r²SCAN with spin–orbit coupling", "program": "dft", "known_error": "In our tests on 11 semiconductors with no atom heavier than tellurium, r²SCAN's split-off energies were typically 5% under the measured ones (in Carrier and Wei, arXiv:cond-mat/0403409), while its gaps are usually too narrow, and its spin splittings have had only one test against measurement (Sakano et al., arXiv:1205.3005)."}, "notes": ["The bands, and so the gap, were made self-consistent with spin–orbit coupling, with no atom moved.", "The crystal has an inversion, which with time reversal keeps every level twofold, so no band's spins are split.", "The remaining notes are on the crystal's structure and ground state.", "Without spin–orbit coupling, a narrow gap in r²SCAN+rVV10 of a compound of Sb, Te, Hg or Tl can be too wide as well as too narrow.", "With spin–orbit coupling a gap in r²SCAN+rVV10 is usually too narrow, so it needn't be nearer the real one than the gap without."], "structure": {"cell": {"a": 4.822, "c": 9.429}, "sites": [["Rb", "1a", 0, 0, 0], ["Li", "2d", "1/3", "2/3", 0.2566], ["Ac", "1b", 0, 0, 0.5], ["Sb", "2d", "1/3", "2/3", 0.7131]], "relaxed_in": "r²SCAN+rVV10", "starting_structure": "a calculated one from the Alexandria database"}, "values": {"r²SCAN_gap_without_the_coupling_eV": 1.14, "r²SCAN_gap_with_the_coupling_eV": 0.95, "valence_top_at": "Γ", "conduction_bottom_at": "M", "valence_split_off_energy_eV": 0.62, "valence_spin_splitting_meV": 0, "valence_spin_splitting_coefficient_α_eV_Å": 0, "conduction_spin_splitting_meV": 0, "conduction_spin_splitting_coefficient_α_eV_Å": 0}, "ground_state": {"method": "r²SCAN+rVV10", "program": "dft", "energy_above_hull_meV_per_atom": 0, "magnetic_order": "none"}, "notes_on_the_results": {"notes": ["Without the coupling, the valence edge at Γ has three levels within 220 meV. With it, the second pair of levels there lies 140 meV lower than the first, and the third 717 meV lower. That fits one threefold level which the crystal field has split, with a split-off energy of 618 meV, though the levels' orbitals weren't examined.", "Without the coupling, the conduction edge isn't a threefold level that lies clear of the other bands, so it gets no split-off energy."]}, "run_times": {"this_property": ["r²SCAN single point, 2 runs (6 atoms): 8 s (75 k-points) and 11 s (243 k-points) on 4 vCPUs (Intel Xeon).", "r²SCAN single point with band energies, 3 runs (6 atoms, 75 k-points): from 9 s (bands at 12 k-points) to 22 s (bands at 69 k-points) on 4 vCPUs (Intel Xeon), summing to 44 s.", "r²SCAN+SOC single point with band energies (6 atoms, 75 k-points, with a search for the band edges over many further k-points): 62 s on 16 vCPUs (Intel Xeon).", "Together these used 21 vCPU-minutes."]}}